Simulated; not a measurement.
{"formula": "Ba2La2ZnW2O12", "space_group": "R-3", "property": "dielectric response", "method": {"name": "r²SCAN perturbation theory, at 0 K", "program": "dft", "known_error": "In our tests against measurements, in r²SCAN, electronic permittivities under 5, in transition metals' compounds, were typically 10% off (4 crystals), and static ones from 20 to 40 were 16% off (20, mostly measured at room temperature)."}, "notes": ["The indices and the reflectance, at normal incidence, hold well below the gap and above the vibrations, and the polarisability is by Clausius and Mossotti's relation. A single permittivity is a mean over directions, and the single index and the reflectance follow from the mean electronic permittivity. The principal indices are listed lowest first, and the birefringence is their spread.", "Tensors have x along a and y in the plane of a and b, and a Born tensor is that of the atom at its site's listed position, with a row for each direction of the field. An element's sites are numbered in the structure's order.", "The listed frequencies are harmonic, at Γ and transverse, with each degenerate set given once. Stability away from Γ wasn't calculated.", "The values leave out spin–orbit coupling.", "The remaining notes are on the crystal's structure and ground state.", "In a wide-gap oxide of Ti, V, Nb, Ta, Mo or W, the gap in r²SCAN is typically 0 to 15% below the measured edge of absorption, by our tests."], "caution": "Some of these results are doubtful; see the notes after them.", "structure": {"cell": {"a": 5.698, "c": 27.456}, "sites": [["Ba", "6c", 0, 0, 0.1338], ["La", "6c", 0, 0, 0.293], ["Zn", "3a", 0, 0, 0], ["W", "6c", 0, 0, 0.4185], ["O", "18f", 0.0084, 0.4662, 0.1175], ["O", "18f", 0.0283, 0.4476, 0.2949]], "relaxed_in": "r²SCAN", "starting_structure": "a calculated one from the Open Quantum Materials Database"}, "values": {"static_permittivity": 26.6, "electronic_permittivity": 4.59, "ionic_permittivity": 22.1, "refractive_index": 2.14, "principal_refractive_indices": [2.063, 2.18, 2.18], "birefringence": 0.117, "reflectance_below_the_gap": 0.132, "electronic_polarisability_Å3_per_formula_unit": 33.5, "static_permittivity_tensor": [[27.1, 0, 0], [0, 27.1, 0], [0, 0, 25.8]], "electronic_permittivity_tensor": [[4.75, 0, 0], [0, 4.75, 0], [0, 0, 4.26]], "born_charges_e": [{"site": "Ba", "mean": 3.12, "tensor": [[3.07, 0.09, 0], [-0.09, 3.07, 0], [0, 0, 3.23]]}, {"site": "La", "mean": 4.1, "tensor": [[4.43, 0.16, 0], [-0.16, 4.43, 0], [0, 0, 3.42]]}, {"site": "Zn", "mean": 2.76, "tensor": [[3.07, -0.18, 0], [0.18, 3.07, 0], [0, 0, 2.14]]}, {"site": "W", "mean": 6.53, "tensor": [[6.85, -0.37, 0], [0.37, 6.85, 0], [0, 0, 5.87]]}, {"site": "O1", "mean": -2.44, "tensor": [[-2.7, -0.77, 0.59], [-0.9, -2.39, 0.56], [0.78, 0.75, -2.21]]}, {"site": "O2", "mean": -2.6, "tensor": [[-2.48, -0.47, 0.62], [-0.49, -3.01, 0.58], [0.5, 0.55, -2.32]]}], "infrared_active_frequencies_cm-1": [89, 91, 123, 144, 161, 184, 190, 228, 245, 286, 296, 324, 418, 467, 561, 573, 676, 828], "permittivity_that_each_adds": [0.25, 4.74, 0.1, 6.14, 0.01, 3.31, 0.29, 0.01, 0.87, 1.43, 3.62, 0.17, 0.03, 0.01, 0.41, 0.16, 0.48, 0.03], "other_optical_frequencies_cm-1": [81, 88, 103, 104, 144, 152, 153, 207, 227, 299, 321, 404, 428, 438, 489, 667, 698, 837], "highest_polar_longitudinal_frequency_cm-1": 842}, "measured": ["Measured: static permittivity 21.6 (polycrystal, 98% dense, Hakki-Coleman microwave resonator)."], "ground_state": {"method": "r²SCAN", "program": "dft", "energy_above_hull_meV_per_atom": 4, "magnetic_order": "none"}, "notes_on_the_results": {"notes": ["The k-mesh may be coarse for the vibrations. It wasn't refined further, since a small error in their forces would change the static permittivity by under 4%.", "Of the 22.1 that the ions add to the mean permittivity, 6.14 comes from the vibration at 144 cm⁻¹ (kinetic energy 38% La, 28% W, 20% O and 13% Ba), 4.74 from that at 91 cm⁻¹ (70% Ba, 15% O and 12% W) and 3.62 from that at 296 cm⁻¹ (77% O and 21% W). The lowest vibration that adds 0.1 or more is at 89 cm⁻¹ (48% Ba, 25% La and 20% O), and adds 0.25. The polar vibrations' mean frequency, weighted by what each adds and taken over inverse squares, is 142 cm⁻¹.", "The lowest optical vibration's kinetic energy is 38% W, 30% La, 17% Ba and 15% O, and the highest one's 99% O.", "The structure's symmetry forbids piezoelectricity."]}, "run_times": {"this_property": ["r²SCAN DFPT Γ-point phonons, permittivity and Born charges with their ground state (19 atoms, 32 k-points, 32-point k-mesh for the density and further k-points of its own for the field's response): 29 s on 16 vCPUs (AMD EPYC)."]}}